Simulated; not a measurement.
{"formula": "HfCuSn2", "space_group": "P4/nmm", "property": "optical response and colour of a metal", "method": {"name": "r²SCAN", "program": "dft", "known_error": "In our tests on 21 metals, its reflectance near 633 nm missed the measured one by 4 percentage points in the median, but by 19 to 28 in copper, TiN and AuAl₂, and in an earlier test by 38 in VN."}, "notes": ["The spectrum is that of independent particles, without local fields or spin–orbit coupling. The free electrons' damping isn't calculated, but taken as 0.1 eV. The transitions between bands are smeared by 0.1 eV, and their lifetimes, which would smooth peaks and dips, are left out.", "A reflectance is a flat surface's at normal incidence, and the colour is that of its mirror reflection in daylight. They and ε are means over polarisations. The film is free-standing and has that mean ε, and the sunlight is AM1.5G. The sphere is far smaller than the wavelength, and a value for a range is a mean over photon energy. The dip is the lowest clear local minimum from 390 to 750 nm, and its place is only rough.", "r²SCAN puts the filled d bands of Cu too high, so any transitions from them begin too low, in a true metal by some tenths of an eV.", "The lowest plasmon is taken as the first energy at which ε₁ rises through zero with an ε₂ under 2, or under 5 if that zero is sharp. The strongest peak of energy loss can lie far higher. Over 8 eV ε₁ often grazes zero, so the plasmon can be many eV wide, and another zero could have counted. Its energy hasn't been tested against measurement.", "The remaining notes are on the crystal's structure and ground state.", "r²SCAN puts grey tin, the reference for Sn, about 0.1 eV per atom too far below white tin, the metal (against the real difference in Mehl et al., arXiv:2010.07168). So a metal's formation energy can be about 0.1 eV too high for each Sn atom, as our fit to measured intermetallics also finds, with a wide scatter. That changes its energy above the hull only where elemental Sn is a competing phase."], "structure": {"origin_choice": 2, "cell": {"a": 4.153, "c": 9.149}, "sites": [["Hf", "2c", 0.25, 0.25, 0.2479], ["Cu", "2a", 0.75, 0.25, 0], ["Sn", "2b", 0.75, 0.25, 0.5], ["Sn", "2c", 0.25, 0.25, 0.8263]], "relaxed_in": "r²SCAN", "starting_structure": "a guess, made by putting other elements into another crystal's structure, and relaxing or resizing it with learned potentials"}, "values": {"unscreened_plasma_energy_of_free_electrons_eV": 4.69, "least_unscreened_plasma_energy_over_polarisations_eV": 3.85, "polarisation_of_plasmon_and_onset": "across c", "lowest_plasmon_eV": 14.44, "interband_onset_eV": null, "reflectance_percent": {"450 nm": 52, "550 nm": 54, "633 nm": 54, "650 nm": 53}, "permittivity_at_633_nm": {"ε1": 5.3, "ε2": 25}, "dip_in_reflectance": {"wavelength_nm": 460, "reflectance_percent": 51}, "interband_ε2": {"0.5 eV": 50, "0.75 eV": 32, "1 eV": 28, "1.25 eV": 24, "1.5 eV": 24, "2 eV": 25, "3 eV": 21, "5 eV": 10}, "colour_CIELAB": {"L*": 78, "a*": 0, "b*": 2, "C*": 2}, "sunlight_absorbed_by_an_opaque_piece_percent": 42, "daylight_through_a_10_nm_film_percent": 19, "width_of_hyperbolic_range_eV": 0.0, "absorption_of_a_small_sphere_in_water_um2_per_um3": {"400 to 700 nm": 11, "700 to 1350 nm": 5.2}, "mean_interband_ε2_from_800_to_2500_nm": 29}, "ground_state": {"method": "r²SCAN", "program": "dft", "energy_above_hull_meV_per_atom": 22, "magnetic_order": "none"}, "notes_on_the_results": {"notes": ["The free electrons' plasma energy is 4.69 eV (5.1 across c and 3.8 along c). The plasmon is given for light polarised across c, where the crystal conducts best. That polarisation's ε₁ first rises through zero at 1.52 eV, but with an ε₂ of 24 that is too damped to count as a plasmon. The lowest zero that is sharp, or has little loss, is the plasmon at 14.44 eV.", "For light polarised across c, the ε₂ of the transitions between bands is already over 1 at 0.3 eV, the lowest energy that is looked at, so no onset is given. A clear window, in which it stays under 1 just above the plasmon, is looked for only where the plasmon lies under 5 eV.", "At 633 nm, depending on the polarisation, it reflects 51% across c and 59% along c, a contrast of 8 points.", "The absorption of a small sphere of it in water has no strong, clear peak between 0.5 and 5 eV, but rises to 52 μm² per μm³ by 5 eV. The sphere's plasmon needs ε₁ near −3.5 and a small ε₂.", "From 0.95 eV to 1.52 eV, ε₁ is negative for one polarisation and positive for another, and that is the widest of several such stretches. But to count as hyperbolic it has to be larger in size than ε₂ in both, and no such range is 0.05 eV wide. Within that stretch it comes nearest at 1.13 eV, where ε is −5.6 + 30i across c and 4.3 + 23i along c."]}, "run_times": {"this_property": ["r²SCAN single point with independent-particle optics (8 atoms, 384 k-points, 192-point k-mesh for the optics, 130 bands, k·p interpolation between the k-points): 56 s on 4 vCPUs (AMD EPYC)."]}}